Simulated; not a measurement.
{"formula": "C3H4KN7O", "space_group": "P2_1", "property": "lattice thermal conductivity", "of": {"temperature_K": 300}, "method": {"name": "the phonons' Boltzmann equation with three-phonon, four-phonon and isotope scattering, and wave-like tunnelling between branches, on forces from r²SCAN+rVV10", "program": "The DFT code, phono3py 4.13 and FourPhonon 1.3, with our own scripts for the force constants", "known_error": "In our tests near 300 K, some in PBEsol, crystals that were too anharmonic for this method or had imaginary modes came out at 0.3 to 4 times the measured value."}, "notes": ["An element's sites are numbered in the order in which the structure lists them.", "Wavevectors q are in the reciprocal axes of the conventional cell.", "The remaining notes are on the crystal's structure and ground state.", "The gap in r²SCAN+rVV10 is typically 20 to 30% too narrow, by our tests."], "caution": "Some of these results are doubtful; see the notes after them.", "values": {"conductivity_W_per_m_K": null}, "structure": {"cell": {"a": 3.61, "b": 12.369, "c": 7.589, "beta": 94.21}, "sites": [["K", "2a", 0.0134, 0, 0.165], ["C", "2a", 0.2068, 0.7942, 0.8429], ["C", "2a", 0.3597, 0.142, 0.8106], ["C", "2a", 0.3934, 0.7506, 0.0027], ["O", "2a", 0.4762, 0.5459, 0.5735], ["N", "2a", 0.038, 0.3092, 0.4167], ["N", "2a", 0.0788, 0.4017, 0.3354], ["N", "2a", 0.0725, 0.895, 0.8292], ["N", "2a", 0.1398, 0.739, 0.6923], ["N", "2a", 0.3669, 0.2399, 0.738], ["N", "2a", 0.4906, 0.6449, 0.024], ["N", "2a", 0.4778, 0.8116, 0.1445], ["H", "2a", 0.2544, 0.2661, 0.6133], ["H", "2a", 0.2491, 0.0714, 0.7418], ["H", "2a", 0.3308, 0.5062, 0.4805], ["H", "2a", 0.3495, 0.6145, 0.5917]], "relaxed_in": "r²SCAN+rVV10", "starting_structure": "a measured one from the Crystallography Open Database"}, "ground_state": {"method": "r²SCAN+rVV10", "program": "dft", "energy_above_hull_meV_per_atom": 187, "magnetic_order": "none"}, "notes_on_the_results": {"notes": ["The conductivity isn't settled, since the calculation gives its phonons a mean width of 15.1% of their frequencies, counting none as over 100%, which is too wide for the method, whose limit is 8%. That width may be the method's error, since the crystal has stiff bonds, with phonons up to 3506 cm⁻¹, and where such bonds swing, as in a molecular ion, this method can overstate four-phonon scattering. Without four-phonon scattering, whose calculated rates are unsure once they are so high, the mean width would be 2.4%. The fitted force constants give no imaginary phonon.", "Much of the heat would pass by tunnelling between modes, which this method overestimates in a crystal of weakly bound layers, chains or molecules. The solution itself came to 1.14 W/(m K), as a mean over directions. That and the figures below may be far off, and count as no values. In our tests, crystals that were too anharmonic mostly came out at 0.4 to 0.9 times their measured conductivities, but CuI at 4 times. The force constants were fitted to the forces in 142 randomly displaced supercells, with Born charges found by perturbation theory with r²SCAN.", "By direction, the solution came to 0.82 W/(m K) along a, 1.10 along b and 1.43 along c, and its principal values are 0.58, 1.10 and 1.74. The lowest lies 27° from a. The lowest isn't settled, since much of it is tunnelling between modes, which this method overestimates across weakly bound layers or chains.", "The heat capacity is 1.75 MJ/(m³ K). In displacements as large as classical thermal motion's, the cubic forces are 11% of the harmonic ones. The strongest bonds set that figure, which says little of a loosely held atom. Over all the modes, most of which carry little heat, the phonons' widths are on average 15.1% of their frequencies, and would be 2.4% without four-phonon scattering. Four-phonon collisions make 43% of the scattering of those that carry the heat.", "Half of the heat is carried by phonons below 52 cm⁻¹, and nine tenths below 201, in a spectrum that reaches 3506 and whose widest gap runs from 1634 to 2792. Half is carried by free paths of over 3.5 nm, in modes that hold 1.6% of the heat capacity. Half is carried by phonons that are faster than 2.0 km/s, and half by those that live longer than 1.8 ps. These medians follow whichever modes still carry the heat, so more scattering can raise them.", "By frequency, in steps of 50 cm⁻¹ from zero, the shares of the heat are 49, 32, 5, 4, 3, 0, 0, 1 and 4%, with 2% above 450. By branch, counted from the lowest at each wavevector, the first 6 carry 26, 20, 21, 6, 3 and 2%, and the other 90 together 22%.", "These are the 8 modes with the largest shares of the heat on this mesh of 165 wavevectors, each with its number of equivalent wavevectors, its frequency, speed and lifetime, and their joint share: branch 3 at q = (1/11, 0, 0), ×2, 31 cm⁻¹, 6.1 km/s, 3.8 ps, 7.9%; branch 3 at q = (1/11, 0, −1/5), ×2, 41 cm⁻¹, 4.4 km/s, 3.7 ps, 3.8%; branch 1 at q = (1/11, 0, 0), ×2, 17 cm⁻¹, 2.2 km/s, 11 ps, 3.1%; branch 1 at q = (0, 0, 1/5), ×2, 17 cm⁻¹, 2.4 km/s, 8.9 ps, 3.0%; branch 2 at q = (0, 0, 1/5), ×2, 23 cm⁻¹, 2.4 km/s, 6.7 ps, 2.3%; branch 2 at q = (1/11, 0, 0), ×2, 25 cm⁻¹, 2.9 km/s, 4.8 ps, 2.3%; branch 1 at q = (1/11, 1/3, 0), ×4, 24 cm⁻¹, 2.0 km/s, 5.2 ps, 2.1%; branch 1 at q = (3/11, 0, −1/5), ×2, 43 cm⁻¹, 4.3 km/s, 3.0 ps, 2.1%. The modes nearest Γ also stand for the longer waves that the mesh misses, so their shares, and those of the lowest frequencies, depend on the mesh. The four-phonon rates are sampled at random, so the lifetime and share of a mode that is scattered mostly that way can be far off.", "It would be 53% higher without four-phonon scattering, the same with one isotope of each element, and the same by relaxation times, which treat every collision as resisting the flow. Tunnelling between modes gives 59% of it, or 0.68 W/(m K), which is left out of the shares of the heat above. Our own correction for the longest sound waves, which phono3py's mesh samples poorly, gives 6% of the conductivity. In grains of 100 nm, whose walls scatter every phonon, it is 1.10 W/(m K), or 96% as much. That includes 0.68 W/(m K) of tunnelling, which was calculated again with the walls' scattering added to the modes' widths. Of the heat in those grains, tunnelling aside, half is carried below 54 cm⁻¹ and nine tenths below 204, and the lowest three branches carry 65%. Tunnelling isn't calculated again for the mean values without four-phonon scattering and with one isotope of each element, but is held at 0.68 W/(m K).", "By the fitted force constants, the lowest optical mode at Γ is 54 cm⁻¹, moving the atoms mostly along a, with 66% of its kinetic energy on N (14% on N2 and 13% on N3), 14% on C and 12% on K; and the lowest mode of the waves that double the cell, at q = (0, 1/2, 0), is 24 cm⁻¹, moving the atoms mostly along a, with 50% of its kinetic energy on N, 22% on K and 16% on C. Under 40 cm⁻¹ the fit can be off by tens of cm⁻¹, and can hide a weak instability. A mode can be low because its atoms are heavy, so these shares needn't show which atom is held most loosely.", "At 300 K its phonons are strongly damped. Heat then also shifts their frequencies, which is left out, and can change the value by a third or more. The widths and the four-phonon share may be too high, and the conductivity too low, since the crystal has stiff bonds, with phonons up to 3506 cm⁻¹, and where such bonds swing, as in a molecular ion, this method can overstate four-phonon scattering. Hydrogen's zero-point motion is large, and its effect on the force constants is left out. In our test, r²SCAN gave LiH 1.5 times its measured conductivity, and NaH 3 times a pressed pellet's.", "In its harmonic spectrum, by frozen waves, a mode at Γ or on the zone's boundary is too soft, beside the calculation's noise, to be sure of its frequency or that it's real."]}, "run_times": {"this_property": ["Drawing of randomly displaced supercells: 8 s on 4 vCPUs (AMD EPYC).", "r²SCAN+rVV10 single point, 146 runs: from 6 s (128 atoms, 2 k-points) to 19 s (160 atoms, 6 k-points) on 16 vCPUs, summing to 22 min.", "r²SCAN DFPT permittivity and Born charges with their ground state (32 atoms, 30 k-points, further k-points of its own for the field's response): 17 s on 16 vCPUs (AMD EPYC).", "phono3py and FourPhonon, phonon Boltzmann transport with three-phonon scattering and randomly sampled four-phonon processes, after a fit of force constants to given forces (32 atoms, 165 three-phonon q-points): 20 min on 32 vCPUs (AMD EPYC).", "Together these used 17 vCPU-hours."]}}